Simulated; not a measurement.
{"formula": "BaPtPb3", "space_group": "I4mm", "property": "orbital make-up of the electronic states", "method": {"name": "r²SCAN, with Löwdin's projections of the states", "program": "our DFT code", "known_error": "In our tests on 61 crystals, our DFT code and VASP agreed within 0.05 eV on a centre and 1 point on a share nine times in ten, but another choice of orbitals often changes a share by 10 to 60% of itself, and typically moves a centre by 0.1 eV, or by 0.3 for an early metal's d and 0.7 for a metal's p."}, "notes": ["Our DFT code projects the states on free atoms' orbitals, made orthogonal by Löwdin's method, and our own script averages over energy, so counts and shares are approximate.", "A shell's centre is the mean energy of the middle 80% of its filled states, over all its element's atoms, and its marks are the means around their 10% and 90% points. Its count includes its share of the bonds, so a formally empty shell has one too.", "Energies are from the Fermi level, and states are counted down to −12 eV, or −17 for Ba 5p, Pb 6s and Pb 6p. A shell may have gaps between its marks, so its centre is a mean and needn't be a level. Weight in a distant band can pull a mark far out, and the centre too.", "Densities of states are of both spins, and are converged to about 5%, except beside narrow peaks and in dips. Those at the Fermi level are averaged over about 0.1 eV, so beside a steep edge they take in its tail.", "The rest of the states lies in shells that aren't named, such as most elements' outer s, or in no orbital, as between the atoms. Most metals' empty p shells aren't projected on, so their neighbours' counts and shares take in part of that weight.", "The empty d shell of Ba is projected on for the shares, and not for the counts.", "The d shell of Ba is wide enough to take in part of the neighbours' states, so its weight at the Fermi level can be too high.", "These states are calculated without spin–orbit coupling, which would split Ba 5p, Pb 6p and Pt 5d."], "values": {"filled_shells": {"Ba 5p": {"electrons_per_atom": 5.9, "centre_eV": -14.32, "lower_mark_eV": -14.4, "upper_mark_eV": -14.1}, "Pt 5d": {"electrons_per_atom": 9.1, "centre_eV": -3.19, "lower_mark_eV": -4.2, "upper_mark_eV": -1.8}, "Pb 6s": {"electrons_per_atom": 1.7, "centre_eV": -8.65, "lower_mark_eV": -10.6, "upper_mark_eV": -4.0}, "Pb 6p": {"electrons_per_atom": 2.7, "centre_eV": -2.65, "lower_mark_eV": -7.2, "upper_mark_eV": -0.6}}, "states_at_the_fermi_level_per_eV_per_atom": 0.34, "mean_states_per_eV_per_atom_in_ranges_from_the_fermi_level": {"−1.5 to 0 eV": 0.5, "−0.3 to 0 eV": 0.35, "0 to 0.3 eV": 0.41, "0 to 1.5 eV": 0.48}, "shares_at_the_fermi_level_percent": {"Pb 6p": 60, "Ba 5d": 16, "Pt 5d": 13, "Pb 6s": 7, "the rest": 5}, "states_at_the_fermi_level_per_eV_per_atom_of_its_element": {"Ba 5d": 0.27, "Pt 5d": 0.22, "Pb 6s": 0.038, "Pb 6p": 0.34}}, "structure": {"cell": {"a": 5.1, "c": 11.551}, "sites": [["Ba", "2a", 0, 0, 0], ["Pt", "2a", 0, 0, 0.3481], ["Pb", "2a", 0, 0, 0.5819], ["Pb", "4b", 0, 0.5, 0.2505]], "relaxed_in": "r²SCAN", "starting_structure": "a calculated one, made by putting other elements into a structure from the Materials Project or the Crystallography Open Database and relaxing it with the learned potential PET-OMat"}, "ground_state": {"method": "r²SCAN", "program": "our DFT code", "energy_above_hull_meV_per_atom": 0, "magnetic_order": "none"}, "notes_on_the_results": {"notes": ["Within 1.5 eV of the Fermi level the density of states, per eV and atom and averaged over about 0.1 eV, is highest (0.88) at +1.20 eV. Within 1.5 eV of the Fermi level it is lowest (0.26) at +0.60 eV."]}, "run_times": {"this_property": ["Our DFT code, r²SCAN single point with density of states, 2 runs (5 atoms, 8×8×8 k-mesh, 14×14×14 k-mesh for the density of states): 82 s to 2.0 min each on 4 vCPUs (Intel Xeon).", "Of these, the runs added for the analysis of the shells (methods run: r²SCAN) used 7.9 vCPU-minutes.", "Of these, the runs added for the analysis of the Fermi level (methods run: r²SCAN) used 5.5 vCPU-minutes.", "A calculation may also rest on runs that weren't added for it."]}}